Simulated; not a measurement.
{"formula": "Ti6IrGa3", "space_group": "P2_1/m", "property": "relaxed structure and formation energy", "method": {"name": "r²SCAN", "program": "dft", "known_error": "On alloys and other crystals with few anions or none in our tests, it missed measured formation enthalpies by 0.05 eV per atom and volumes by 1.5% on average. Its competing phases and elements may have used any of our builds. Put on one zero, their energies agreed within 0.13 meV per atom in nine of ten, but about one magnetic run in fifty ended in another state."}, "notes": ["The values with spin–orbit coupling rest on a further run, with no atom moved and the spins started along c. All the others leave it out.", "The hull is built from a list of measured and predicted phases of these elements, in the same method. Most of those were relaxed by a learned potential and then loosely by DFT, which in a few left the potential's cell as it was.", "In our tests the cohesive energies of 22 transition metals missed by 0.4 eV per atom on average, and a compound carries its elements' errors in proportion.", "The states at the Fermi level are averaged over about 0.1 eV.", "A label such as Ti1 counts that element's sites, in the structure's order.", "The formation energy is relative to ω-Ti (lower in r²SCAN than its usual form), fcc Ir and α-Ga.", "Our list of phases has no other structure of this formula, so none was compared.", "r²SCAN can give a metal moments that are too large, or that the real one lacks, and can choose the wrong order."], "values": {"formation_energy_eV_per_atom": -0.528, "energy_above_hull_meV_per_atom": 71, "cohesive_energy_eV_per_atom": 4.9, "band_gap_eV": 0.0, "states_at_fermi_level_per_eV_per_atom": 0.53, "unenhanced_sommerfeld_coefficient_mJ_per_K2_per_mol_of_atoms": 1.24, "density_g_per_cm3": 7.32, "volume_Å3_per_atom": 15.61, "magnetic_order": "ferrimagnetic", "kind_of_order_is_decided_in_this_method": true, "net_moment_μB_per_formula_unit": 0.22, "formation_energy_with_spin_orbit_eV_per_atom": -0.528, "band_gap_with_spin_orbit_eV": 0.0, "states_at_fermi_level_with_spin_orbit_per_eV_per_atom": 0.53, "dimensions_of_bonding": 3, "is_polar": false, "nearest_neighbours_Å": {"Ti–Ir": 2.62, "Ti–Ga": 2.66, "Ti–Ti": 2.71}, "neighbours": {"Ti1": "7 Ga at 2.71 to 2.87 Å and 7 Ti (5 at 2.85 to 3.03 and 2 at 3.47 Å)", "Ti2 and Ti5": "4 Ga at 2.68 to 2.90 Å, 3 Ir at 2.70 to 2.75 Å and 7 Ti at 2.71 to 3.28 Å", "Ti3": "8 Ti at 2.71 to 2.85 Å, 4 Ga (1 at 2.90 and 3 at 2.96 Å) and 2 Ir at 3.28 Å", "Ti4": "1 Ir at 2.62 Å, 4 Ga (1 at 2.66, 2 at 2.68 and 1 at 2.70 Å) and 7 Ti at 2.77 to 3.12 Å", "Ti6": "1 Ir at 2.63 Å, 5 Ga at 2.66 to 2.77 Å and 8 Ti at 2.73 to 3.47 Å", "Ir": "10 Ti (8 at 2.62 to 2.75 and 2 at 3.28 Å), 2 Ga at 3.07 and 3.19 Å and 2 Ir at 3.17 Å", "Ga1": "8 Ti at 2.68 to 2.74 Å, 3 Ga (2 at 3.00 and 1 at 3.11 Å) and 1 Ir at 3.07 Å", "Ga2": "11 Ti at 2.66 to 2.96 Å and 1 Ga at 3.11 Å", "Ga3": "9 Ti at 2.66 to 2.90 Å, 2 Ga at 3.00 Å and 1 Ir at 3.19 Å"}, "lowest_mixture_of_other_formulas": [{"formula": "Ti5Ga3", "space_group": "I4/mcm", "share_of_atoms": 0.7, "formation_energy_eV_per_atom": -0.507, "structure_is_from": "the Materials Project"}, {"formula": "Ti2Ir", "space_group": "I4/mmm", "share_of_atoms": 0.188, "formation_energy_eV_per_atom": -0.781, "structure_is_by_analogy": true}, {"formula": "TiIrGa", "space_group": "P-62m", "share_of_atoms": 0.113, "formation_energy_eV_per_atom": -0.865, "structure_is_from": "Alexandria"}], "energy_above_that_mixture_meV_per_atom": 71}, "structure": {"cell": {"a": 7.616, "b": 4.506, "c": 9.594, "beta": 108.47}, "sites": [["Ti", "2e", 0.0403, 0.25, 0.4162], ["Ti", "2e", 0.2528, 0.25, 0.0087], ["Ti", "2e", 0.3468, 0.25, 0.3063], ["Ti", "2e", 0.4314, 0.25, 0.6134], ["Ti", "2e", 0.6493, 0.25, 0.2038], ["Ti", "2e", 0.843, 0.25, 0.8153], ["Ir", "2e", 0.5476, 0.25, 0.9018], ["Ga", "2e", 0.1384, 0.25, 0.7141], ["Ga", "2e", 0.725, 0.25, 0.5195], ["Ga", "2e", 0.9627, 0.25, 0.12]], "relaxed_in": "r²SCAN", "before_relaxation": {"source": "a calculated one from the Alexandria database", "space_group": "P2_1/m", "cell": {"a": 7.631, "b": 4.539, "c": 9.632, "beta": 108.77}, "sites": [["Ti", "2e", 0.0448, 0.25, 0.4125], ["Ti", "2e", 0.2542, 0.25, 0.009], ["Ti", "2e", 0.3455, 0.25, 0.3079], ["Ti", "2e", 0.4339, 0.25, 0.6153], ["Ti", "2e", 0.6485, 0.25, 0.2048], ["Ti", "2e", 0.842, 0.25, 0.8137], ["Ir", "2e", 0.5489, 0.25, 0.9027], ["Ga", "2e", 0.1376, 0.25, 0.712], ["Ga", "2e", 0.7263, 0.25, 0.5183], ["Ga", "2e", 0.9609, 0.25, 0.1174]]}}, "notes_on_the_results": {"notes": ["DFT reaches this structure both by itself and after a learned potential has taken the relaxation's first steps. No distortion of lower symmetry was looked for, except any that an order of spins or orbitals brings, so the crystal may be unstable against one."]}, "run_times": {"relaxation_and_ground_state": ["The learned potential PET-MAD, first guess at the structure, which DFT may not use (20 atoms): 24 s on 4 vCPUs (Intel Xeon).", "r²SCAN single point (20 atoms, 36 k-points, spin-polarised): 64 s on 4 vCPUs (Intel Xeon).", "r²SCAN single point, 44 runs: from 12 s (20 atoms, 120 k-points, light settings) to 7.7 min (40 atoms, 60 k-points, spin-polarised, light settings) on 16 vCPUs (Intel Xeon), summing to 62 min.", "r²SCAN relaxation (20 atoms, 120 k-points, spin-polarised, 11 steps): 10 min on 16 vCPUs (Intel Xeon).", "r²SCAN single point, 2 runs (20 atoms, 36 k-points, spin-polarised): 2.6 to 6.0 min each on 4 vCPUs (Intel Xeon).", "r²SCAN single point, 4 runs (spin-polarised, light settings): from 4.0 min (20 atoms, 120 k-points) to 9.6 min (40 atoms, 60 k-points) on 16 vCPUs (Intel Xeon), summing to 30 min.", "r²SCAN relaxation, 8 runs: from 18 s (20 atoms, 50 k-points, 4 steps) to 4.8 min (40 atoms, 60 k-points, spin-polarised, 5 steps) on 16 vCPUs (Intel Xeon), summing to 16 min.", "r²SCAN single point with band energies (20 atoms, 288 k-points, bands at 213 k-points, spin-polarised): 3.8 min on 16 vCPUs (Intel Xeon).", "r²SCAN single point with density of states (20 atoms, 60 k-points, 480-point k-mesh for the density of states, spin-polarised): 56 s on 16 vCPUs (Intel Xeon).", "r²SCAN+SOC single point with density of states (20 atoms, 60 k-points, 480-point k-mesh for the density of states): 4.1 min on 16 vCPUs (Intel Xeon).", "Together these used 35 vCPU-hours."]}}